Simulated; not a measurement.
{"formula": "Mn(HF2)2", "space_group": "Fddd", "property": "band gap", "method": {"name": "HSE06, without phonons or spin–orbit coupling", "program": "dft"}, "notes": ["Excitations within a partly filled d shell can absorb light far below this gap.", "Coordinates of k are in the reciprocal axes of the conventional cell.", "The remaining notes are on the crystal's structure and ground state.", "r²SCAN+U can choose the wrong magnetic order, or give one to a crystal that really has none."], "values": {"band_gap_eV": 6.54, "gap_type": "indirect", "valence_top_at": "zone-boundary point k = (0, 0, 1)", "conduction_bottom_at": "Γ", "least_direct_gap_eV": 6.65, "least_direct_gap_at": "Γ", "sizes_of_the_largest_moments_within_atomic_spheres_μB": {"Mn": 4.39}}, "structure": {"origin_choice": 2, "cell": {"a": 5.436, "b": 9.578, "c": 9.992}, "sites": [["Mn", "8a", 0.125, 0.125, 0.125], ["H", "16g", 0.125, 0.125, 0.5054], ["F", "32h", 0.0388, 0.3013, 0.9917]], "relaxed_in": "r²SCAN+U (U = 1.7 eV on Mn)", "starting_structure": "a calculated one, made by putting other elements into a structure from the Materials Project or the Crystallography Open Database and relaxing it with the learned potential PET-OMat"}, "ground_state": {"method": "r²SCAN+U", "program": "dft", "energy_above_hull_meV_per_atom": 0, "band_gap_eV": 5.36, "magnetic_order": "antiferromagnetic"}, "notes_on_the_results": {"on_the_method": {"known_error": "We have no test on such salts of divalent manganese, and in our tests on ten ionic halides without moments, to which it gave 4 to 6 eV, HSE06 was 1.1 to 2.6 eV narrower than the measured band gap."}}, "run_times": {"this_property": ["HSE06 single point with band energies (14 atoms, 45 k-points, bands at 4 k-points, spin-polarised): 25 s on 16 vCPUs (Intel Xeon)."]}}